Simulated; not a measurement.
{"formula": "Ni6SiAs", "space_group": "P4/mmm", "property": "plasma frequency and Fermi velocity", "method": {"name": "r²SCAN", "program": "The DFT code and BoltzTraP2 26.3.1", "known_error": "In our tests on 28 metals, its plasma frequencies missed the measured ones by 13% in the median and were mostly too high, most of all in the magnets Fe and FeSn, at 1.7 and 2.6 times the measured."}, "notes": ["BoltzTraP2 interpolated the bands from 224 irreducible k-points. The sums over the Fermi surface are at 300 K, without spin–orbit coupling. The plasma frequency is Drude's, unscreened. All electrons are taken to have one mean free path λ, which isn't calculated. Correlations that make electrons heavier are left out."], "structure": {"cell": {"a": 3.504, "c": 7.03}, "sites": [["Ni", "1a", 0, 0, 0], ["Ni", "1b", 0, 0, 0.5], ["Ni", "4i", 0, 0.5, 0.2427], ["Si", "1c", 0.5, 0.5, 0], ["As", "1d", 0.5, 0.5, 0.5]], "relaxed_in": "r²SCAN", "starting_structure": "a calculated one, made by putting other elements into a structure from the Materials Project or the Crystallography Open Database and relaxing it with the learned potential PET-OMat"}, "values": {"plasma_frequency_eV": 2.92, "rms_fermi_velocity_1e5_m_per_s": 2.78, "resistivity_times_mean_free_path_1e-16_ohm_m2": 17.1, "lowest_plasma_frequency_eV": 2.6, "highest_plasma_frequency_eV": 3.07, "resistivity_times_mean_free_path_along_best_axis_1e-16_ohm_m2": 15.2, "resistivity_times_mean_free_path_along_worst_axis_1e-16_ohm_m2": 22.9}, "ground_state": {"method": "r²SCAN", "program": "dft", "energy_above_hull_meV_per_atom": 35, "magnetic_order": "none"}, "notes_on_the_results": {"notes": ["The plasma frequency is 3.07 eV in the ab plane and 2.60 along c, with a root mean square of 2.92. On their own k-mesh, these sums have 0.45 states per eV and atom at the Fermi level.", "The resistivity times λ is 15.2 × 10⁻¹⁶ Ω m² in the ab plane and 22.9 along c, with a harmonic mean of 17.1."]}, "run_times": {"this_property": ["r²SCAN single point with band energies, 2 runs (8 atoms, 512 k-points): 13 s (bands at 105 k-points) and 18 s (bands at 224 k-points) on 4 vCPUs (AMD EPYC).", "r²SCAN single point with band energies (8 atoms, 512 k-points, bands at 320 k-points): 12 s on 16 vCPUs (AMD EPYC).", "BoltzTraP2, band interpolation and Boltzmann transport, 2 runs (8 atoms, 7 bands): 4 s (105 irreducible k-points) and 4 s (224 irreducible k-points) on 4 vCPUs (Intel Xeon).", "Together these used 5.8 vCPU-minutes."]}}